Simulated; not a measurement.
{"film": "amorphous In–Ga–Zn oxide (In:Ga:Zn = 1:1:2)", "defect": "a proton", "series": "Protons in whole cells of amorphous In–Ga–Zn oxides, from film to film", "method": "Plane-wave PAW DFT in our DFT code, at the one k-point (¼, ¼, ¼) and at the film's own fixed lattice. r²SCAN found the structures, with the middle of a smooth cutoff at 330 eV in the searches and then at 540 eV. HSE06, DD-PBE0 and HISS are single points at those structures, at 510 eV. DD-PBE0 has 1/ε∞ = 0.28 of exact exchange, by the film's calculated ε∞, and HISS is a double range-separated hybrid. An even number of electrons was relaxed without spin, and then tested for a lower magnetic state in r²SCAN, but not in the hybrids. \"HSE06, relaxed\" has each structure converged again in HSE06. The search alone was at the k-point (½, ½, ½). A site is named by the metals about its O in the perfect film. The proton was relaxed from three starts on every O, and from more on the lower ones, with no anneal of the film. The hydride was relaxed in holes throughout the cell, and again about the lowest. A minimum or a hop wasn't kept if its atoms that move over 0.5 Å are 20 or more, and form a chain across the cell, and so join their own images. A glass can relax for good when it's disturbed. So at low or limiting minima the defect was undone and the film relaxed, and any gain of over 0.05 eV was added back there, and at each minimum that is nearer to that film than to the first. That test can miss a gain, so a low site may still owe some of its depth to one. It can also find a gain that a form hadn't taken, which puts that form too high. At −1, H was also searched throughout the cell as a hydroxyl beside two electrons that metals trap, mostly by drawing two metals together as the O between them made way. That search was at (¼, ¼, ¼), and passed over any form whose undoing left the glass itself lower. Each such form has its own correction for images. It had no hops, so how fast it arises is unknown. Hops between those minima were then tried in rounds, the likeliest to carry the flow first, by nudged elastic bands or from guessed saddles, and each saddle was converged and relaxed down both sides. It gets the lesser of their gains, and lies no lower than either. A converged elastic band also joins its own ends, at its top, and a low one that failed to was run longer, with twice the images. A band can step over a narrow saddle or a gain, or pass through a minimum or a hop that spans the cell, and so may join its ends too low. The search paired only minima whose O lie within 3.5 Å in the perfect film, and tried at most two hops between two O. But the film can shift two O together, so a last stage also allowed pairs whose O lie further apart, and any hop that was guessed to be low. It tried those that were likely to lower the way across, in up to six rounds. The long-range barrier is the top of the lowest way that was found from a site to its own periodic image, over the cell's lowest site, without the zero-point energy. The diffusivity D is that of one defect in equilibrium on the whole periodic network, as the mean of three axes. The search aims at the lowest way in any direction, so D is often that of one channel, which repeats from cell to cell. Rates are from harmonic transition-state theory with quantum modes and no thermal expansion, times Skodje and Truhlar's tunnelling factor for a parabolic barrier. A prefactor is one saddle's rate divided by exp(−barrier/kT), so it includes the zero-point energy, which the barrier leaves out. Every method's rate has r²SCAN's prefactor, in which any other mode within 15 cm⁻¹ of zero counts as 15. The modes are the whole cell's, at the search's settings. A site's share of the time includes its vibrations' free energy, and a rate from the lowest site counts only for that site's share. Only the sites and saddles that matter most were converged at 540 eV, and have their own hybrids and modes. The rest keep the search's energies, moved as those moved on average, though a hybrid can reorder them by a few tenths of an eV. A linear fit of ours, of the hybrids' energies to interatomic distances, then picked any further minima of charge +1 that a hybrid might put under the lowest, and up to three of those were converged too. One was passed over if it lay in another relaxed film, or if its own or a neighbour's undoing showed a gain in r²SCAN, or by that fit one of over half its depth in a hybrid. No value is the fit's. It also picked saddles to converge, where their assumed heights made a hybrid's way across seem too low or too high. A step's free energy is never taken as lower than that of either end. Where unconverged minima more than halved D in that way, the weightiest were converged too. A missed hop would make D too low, and a missed deeper site too high. A real film also has rarer and deeper sites than one cell, and other defects that trap, so fewer defects should move more slowly there. A formation energy has the Fermi level at the same method's conduction edge, with the atoms at rest, counts O from ½O₂ and H from ½H₂, and has Kumagai and Oba's correction for a charge's images, as the mean over the cell's converged structures at that charge. The level is the Fermi level at which the lowest forms that were found at the two charges tie, wherever they lie in the cell. It's counted from that edge, so one in the gap is negative. D at the edge is for the Fermi level at the conduction edge, if the proton freely becomes the cell's lowest hydride or, where that was searched, its lowest hydroxyl beside two trapped electrons, which are assumed not to move. It counts H's own three modes in each. A hydride can in fact hop, which may raise it by several decades where the (+1/−1) level is in the gap, while a lower form at −1 would lower it. In, Ga and Zn count as bonded to O within 2.65, 2.35 and 2.5 Å, and to H within 2.45, 2.2 and 2.25. A bond to O is broken or made if it passes that by 0.15 Å on both sides.", "film's_making": "The film is modelled by 8 cubic, periodic and stoichiometric cells of 162 atoms, with no surface and no hydrogen of their own. A learned potential cooled each from a melt, at 30 K/ps from 1,900 to 700 K, at no pressure. Most compositions were cooled more slowly, but those like this one then tend to crystallise. r²SCAN relaxed the cells to zero pressure, though a cube keeps a shear stress of about 1 GPa, and aged them: it put a vacancy (neutral, and +2) or a proton at each O, or a hydride beside each metal atom, relaxed, undid that and relaxed again, and kept any form that was over 0.04 eV lower with no O–O or metal–metal bond. A wider search can still find lower ones. A sputtered or ALD film isn't made so, and its structure may differ.", "known_errors": "In six cells of different compositions, r²SCAN's search went on with more starts at every O and about 70% more hops, but within its limits on which minima it pairs. That moved the barrier by at most 0.04 eV (3%), and D at 300 °C by at most 0.4 of a decade. An anneal by a learned potential, of 32 ps at up to 900 K, then led to a deeper site in two, by 0.12 and 0.18 eV (9 and 15% of the barrier, and about a decade in D), or in all six, by up to 0.5, if changes that span the cell count. In 14 cells the lowest site and the two weightiest saddles were converged again in a cell eight times as large, in r²SCAN at the lower cutoff and with no new search. The heights of 27 saddles moved by 0.12 eV (root mean square; 9% of the mean barrier), and by up to 0.3, while 1 didn't converge. None of those cells was of lowered density. Some of a site's depth in a hybrid may be a gain of the film's that r²SCAN lacks. The remaining tests were of single hops in such films. At the full cutoff and with opposite finite differences, 12 hops' r²SCAN prefactors moved by 0.08 of a decade (root mean square; 20%), but the harmonic approximation itself wasn't tested. At the same structures, 31 r²SCAN barriers differed in VASP by 0.05 eV (root mean square; 6%). Against the RPA at the same structures, 36 barriers of defects with H were on average 12% lower in r²SCAN, and 7 to 8% in HSE06 and DD-PBE0, while HISS's scattered by 12%. For 24 of bare vacancies, the root mean square difference was 5% in HSE06 and DD-PBE0, 10% in r²SCAN and 14% in HISS.", "lab_check": "For H⁺ in crystalline In₂O₃, HSE06's diffusivity at 450 °C was 6 times the measured one, within our bar of 30 times, but its activation energy was 44% (0.21 eV) too high, which misses our bar of 25%. In amorphous InGaZnO₄, HSE06's diffusivity (a geometric mean of eight cells) was off from four measured ones by a factor of 12 (from the logarithms' root mean square), within the bar of 30, being about 12 times too low at 100 °C and 19 times too high at 400. Its activation energy was 54% (0.44 eV) over the slope through those four, which misses the bar of 25%, and the other methods' were 46 to 68% over. The search was widened after the first comparison, in which HSE06 had a factor of 14 and 61%. The four are from one study, by way of a later paper's figure, of films rich in H whose ratio we took to be 1:1:1, and don't lie on one line: deuterium's slope up to 200 °C is 0.89 eV, and H's from 300 °C is 1.29. In crystalline ZnO, where we set no bar as measured slopes disagree, HSE06's diffusivity at 300 °C was about 85 times two measured ones, which traps may lower. Models of films' anneals and transistors' drift that were built on like calculations have missed their tests against measurements.", "cell": {"name": "cell 8", "atoms": "In18 Ga18 Zn36 O90", "side_Å": 12.73, "film's_density_g/cm³": 5.67, "defects_per_cm³": "5e+20"}, "search": "409 relaxations and 373 tried hops (13 of them in the last stage) gave 360 minima and 295 saddles that were kept. Of those, 8 sites and 14 tops were converged at 540 eV and kept, which in r²SCAN at 300 °C have 96% of the defect's time and 83% of the resistance. The main ones are given.", "lowest_sites": [{"site": "O 82 (InZn2)", "hydrogen": [{"nearest_O_Å": 1.007, "next_O_Å": 1.65, "between_those_O_Å": 2.65, "nearest_O's_metals": "Zn at 1.90 Å (4 O), Zn at 2.06 Å (4 O), In at 2.32 Å (6 O)", "Bader_charge_e": 0.64}], "film's_change": {"furthest_move": "Zn by 1.85 Å", "move_over_0.5_Å": "3 Zn and 3 O", "bonds_broken": "1 In–O and 5 Zn–O", "bonds_made": "1 In–O and 6 Zn–O"}, "over_the_lowest_eV": {"r²SCAN": 0.0, "HSE06": 0.0, "DD-PBE0": 0.0, "HISS": 0.0, "HSE06, relaxed": 0.0}, "share_of_the_defect's_time_in_r²SCAN": {"100 °C": "44%", "400 °C": "15%"}, "notes": ["This site came from another search of the cell, and was added once this one had ended. No hop from it or form at −1 about it was tried here, so the long-range barrier and D hold only once it's in equilibrium with the other sites. The lowest way out of it that a search at a single site found was 0.95 eV high in r²SCAN."]}, {"site": "O 77 (InGaZn)", "hydrogen": [{"nearest_O_Å": 1.007, "next_O_Å": 1.56, "between_those_O_Å": 2.57, "nearest_O's_metals": "Ga at 1.87 Å (4 O), In at 2.16 Å (5 O)", "Bader_charge_e": 0.63}], "film's_change": {"furthest_move": "Zn by 1.46 Å", "move_over_0.5_Å": "2 Zn and 3 O", "bonds_broken": "1 Ga–O and 3 Zn–O", "bonds_made": "3 Zn–O"}, "over_the_lowest_eV": {"r²SCAN": 0.09, "HSE06": 0.16, "DD-PBE0": 0.18, "HISS": 0.18, "HSE06, relaxed": 0.15}, "share_of_the_defect's_time_in_r²SCAN": {"100 °C": "8%", "400 °C": "10%"}}, {"site": "O 77 (InGaZn)", "hydrogen": [{"nearest_O_Å": 0.993, "next_O_Å": 1.7, "between_those_O_Å": 2.69, "nearest_O's_metals": "Ga at 1.89 Å (4 O), In at 2.15 Å (5 O)", "Bader_charge_e": 0.62}], "film's_change": {"furthest_move": "Zn by 1.90 Å", "move_over_0.5_Å": "2 Zn, 1 Ga, 3 In and 7 O", "bonds_broken": "5 In–O and 4 Zn–O", "bonds_made": "4 In–O, 1 Ga–O and 5 Zn–O"}, "over_the_lowest_eV": {"r²SCAN": 0.11, "HSE06": 0.24, "DD-PBE0": 0.29, "HISS": 0.46, "HSE06, relaxed": 0.23}, "share_of_the_defect's_time_in_r²SCAN": {"100 °C": "45%", "400 °C": "58%"}}], "lowest_way_across_in_r²SCAN": {"steps": 19, "sites": "O 131 (In2Zn2), O 108 (In2Zn2), O 116 (GaZn2), O 97 (In2Zn2), O 78 (In2Zn), O 99 (In2Zn), O 118 (In2Ga), O 131 (In2Zn2)"}, "limiting_steps": [{"step": "the proton moves to another O", "top": "a saddle", "sites": ["GaZn2", "In2Zn2"], "H_moves_Å": 1.96, "film's_change": {"furthest_move": "Zn by 0.75 Å", "move_over_0.5_Å": "1 Zn and 1 O", "bonds_broken": "2 Zn–O"}, "hydrogen": [{"nearest_O_Å": 1.149, "next_O_Å": 1.29, "between_those_O_Å": 2.43, "nearest_O's_metals": "Zn at 1.91 Å (4 O), In at 2.15 Å (5 O), In at 2.30 Å (6 O)", "Bader_charge_e": 0.62}], "atoms_within_3.5_Å_of_the_moving_H_xyz": "H 0.00 0.00 0.00; O 0.60 -0.30 0.93; O -0.50 0.18 -1.17; Zn -0.40 -1.93 0.85; Zn 0.59 1.76 -1.10; O -0.54 2.72 0.17; In 2.70 -0.58 0.54; Ga -2.17 0.52 -1.79; O 2.50 1.39 -0.37; O -0.30 -3.01 -0.71; O -2.09 -1.71 1.80; In 0.95 0.45 3.09; O -1.09 0.81 3.12; O -3.04 -1.01 -1.20", "imaginary_wavenumber_cm⁻¹": 505, "over_the_lowest_site_eV": {"r²SCAN": 1.22, "HSE06": 1.32, "DD-PBE0": 1.35, "HISS": 1.41, "HSE06, relaxed": 1.31}, "prefactor_from_r²SCAN's_lowest_site_THz": {"100 °C": 1200.0, "200 °C": 710.0, "300 °C": 500.0, "400 °C": 400.0}, "share_of_the_network's_resistance_in_r²SCAN": {"100 °C": "64%", "400 °C": "35%"}}, {"step": "the proton turns on its O", "top": "a saddle", "sites": ["GaZn2"], "H_moves_Å": 2.34, "film's_change": {"furthest_move": "O by 0.91 Å", "move_over_0.5_Å": "1 O and 1 Zn", "bonds_broken": "1 In–O and 2 Zn–O", "bonds_made": "1 Zn–O"}, "hydrogen": [{"nearest_O_Å": 0.972, "next_O_Å": 2.17, "between_those_O_Å": 2.72, "nearest_O's_metals": "Ga at 1.86 Å (4 O), Zn at 2.01 Å (5 O)", "Bader_charge_e": 0.56}], "atoms_within_3.5_Å_of_the_moving_H_xyz": "H 0.00 0.00 0.00; O 0.28 -0.31 -0.88; Zn 1.86 0.88 -0.51; O 0.59 2.04 0.44; Ga -1.34 -0.07 -1.78; O 1.90 -0.68 1.23; Zn 0.77 -2.12 0.83; O -2.03 -1.61 -1.04; O -2.26 1.44 -1.22; In -0.69 1.83 2.27; O -0.88 -2.16 1.95; Zn -2.52 -1.47 0.88; O -2.56 0.20 1.79; O 0.09 0.30 3.42; In -0.86 3.21 -0.88", "imaginary_wavenumber_cm⁻¹": 91, "over_the_lowest_site_eV": {"r²SCAN": 1.13, "HSE06": 1.19, "DD-PBE0": 1.21, "HISS": 1.25, "HSE06, relaxed": 1.18}, "prefactor_from_r²SCAN's_lowest_site_THz": {"100 °C": 15.0, "200 °C": 19.0, "300 °C": 21.0, "400 °C": 24.0}, "share_of_the_network's_resistance_in_r²SCAN": {"100 °C": "14%", "400 °C": "6%"}}, {"step": "the proton moves to another O", "top": "a saddle", "sites": ["In2Ga", "In2Zn2"], "H_moves_Å": 2.28, "film's_change": {"furthest_move": "Ga by 0.95 Å", "move_over_0.5_Å": "1 Ga, 2 Zn and 1 In", "bonds_broken": "1 In–O, 1 Ga–O and 2 Zn–O", "bonds_made": "1 In–O, 1 Ga–O and 2 Zn–O"}, "hydrogen": [{"nearest_O_Å": 1.111, "next_O_Å": 1.31, "between_those_O_Å": 2.42, "nearest_O's_metals": "Zn at 1.90 Å (4 O), In at 2.10 Å (5 O), Zn at 2.27 Å (5 O)", "Bader_charge_e": 0.61}], "atoms_within_3.5_Å_of_the_moving_H_xyz": "H 0.00 0.00 0.00; O 0.69 -0.45 -0.75; O -0.70 0.41 1.03; In 1.14 0.07 1.92; Zn -0.65 -1.49 -1.61; In -1.64 2.12 0.36; Zn 0.63 1.09 -2.41; O -1.97 -1.90 -0.05; O -0.46 2.41 -1.49; In 2.75 -0.81 -0.88; O 2.30 1.64 1.04; Ga -1.57 -1.80 1.91; O 2.65 -1.22 1.24; O 0.00 -1.50 2.81; O -0.61 -0.19 -3.13; O 2.59 1.13 -1.81", "imaginary_wavenumber_cm⁻¹": 167, "over_the_lowest_site_eV": {"r²SCAN": 1.15, "HSE06": 1.3, "DD-PBE0": 1.35, "HISS": 1.49, "HSE06, relaxed": 1.3}, "prefactor_from_r²SCAN's_lowest_site_THz": {"100 °C": 2100.0, "200 °C": 1200.0, "300 °C": 830.0, "400 °C": 660.0}, "share_of_the_network's_resistance_in_r²SCAN": {"100 °C": "7%", "400 °C": "10%"}, "sets_the_barrier_in": ["r²SCAN"]}, {"step": "the film rearranges about the defect", "top": "a saddle", "sites": ["GaZn3"], "H_moves_Å": 0.69, "film's_change": {"furthest_move": "Zn by 1.03 Å", "move_over_0.5_Å": "1 Zn and 1 O", "bonds_broken": "1 Zn–O", "bonds_made": "1 In–O and 2 Zn–O"}, "hydrogen": [{"nearest_O_Å": 1.001, "next_O_Å": 1.77, "between_those_O_Å": 2.63, "nearest_O's_metals": "Zn at 1.93 Å (4 O), Ga at 2.02 Å (5 O), Zn at 2.13 Å (4 O)", "Bader_charge_e": 0.62}], "atoms_within_3.5_Å_of_the_moving_H_xyz": "H 0.00 0.00 0.00; O -0.15 -0.80 0.58; O -0.40 1.72 -0.13; Zn -0.34 0.36 2.11; Zn -2.07 -1.05 -0.32; O -1.11 -0.86 -1.96; Zn 0.83 -1.21 -2.05; Ga 1.49 -1.89 1.04; O 2.13 0.15 -1.72; O -2.94 0.71 0.12; O 1.44 -2.57 -0.74; Ga -2.06 2.20 -0.61; O 0.93 1.66 2.43; Zn 0.72 2.97 0.73; O 2.89 -0.69 1.03; O 0.72 -1.59 2.97", "imaginary_wavenumber_cm⁻¹": 99, "over_the_lowest_site_eV": {"r²SCAN": 1.21, "HSE06": 1.29, "DD-PBE0": 1.31, "HISS": 1.36, "HSE06, relaxed": 1.28}, "prefactor_from_r²SCAN's_lowest_site_THz": {"100 °C": 69.0, "200 °C": 75.0, "300 °C": 79.0, "400 °C": 82.0}, "share_of_the_network's_resistance_in_r²SCAN": {"100 °C": "3%", "400 °C": "4%"}, "sets_the_barrier_in": ["HSE06", "DD-PBE0", "HSE06, relaxed"]}, {"step": "the proton moves to another O", "top": "a saddle", "sites": ["In2Zn", "InGa2Zn"], "H_moves_Å": 0.93, "film's_change": {"furthest_move": "O by 0.47 Å", "bonds_made": "1 In–O"}, "hydrogen": [{"nearest_O_Å": 1.185, "next_O_Å": 1.23, "between_those_O_Å": 2.4, "nearest_O's_metals": "Ga at 1.87 Å (4 O), Zn at 1.94 Å (4 O), In at 2.54 Å (7 O)", "Bader_charge_e": 0.59}], "atoms_within_3.5_Å_of_the_moving_H_xyz": "H 0.00 0.00 0.00; O 0.88 0.03 -0.80; O -1.00 -0.17 0.68; In -1.51 -0.06 -1.67; Ga 0.88 -1.79 -1.25; In 0.71 -1.06 2.01; Zn 2.17 1.09 0.18; O 0.64 2.22 1.15; O 0.99 -2.52 0.42; Ga -1.01 2.58 0.35; O -0.89 -2.03 -1.81; O -1.41 2.03 -1.47; O 2.48 0.05 1.77; Zn -2.29 -1.43 1.56; O 0.02 0.48 -3.38", "imaginary_wavenumber_cm⁻¹": 635, "over_the_lowest_site_eV": {"r²SCAN": 1.14, "HSE06": 1.27, "DD-PBE0": 1.3, "HISS": 1.38, "HSE06, relaxed": 1.26}, "prefactor_from_r²SCAN's_lowest_site_THz": {"100 °C": 1500.0, "200 °C": 820.0, "300 °C": 560.0, "400 °C": 440.0}, "share_of_the_network's_resistance_in_r²SCAN": {"100 °C": "0%", "400 °C": "0%"}, "sets_the_barrier_in": ["HISS"]}], "long-range_barrier_eV": {"r²SCAN": 1.15, "HSE06": 1.29, "DD-PBE0": 1.31, "HISS": 1.38, "HSE06, relaxed": 1.28}, "its_range_across_methods": {"eV": 0.23, "percent_of_their_mean": 18}, "that_barrier_plus_the_lowest_site's_formation_energy_eV": {"r²SCAN": 0.01, "HSE06": 0.27, "DD-PBE0": 0.68, "HISS": 0.62, "HSE06, relaxed": 0.31}, "level_(+1/−1)_between_the_lowest_forms,_with_H⁻_alone_at_−1,_from_the_conduction_edge_eV": {"r²SCAN": 0.99, "HSE06": 0.83, "DD-PBE0": 0.41, "HISS": 0.41, "HSE06, relaxed": 0.8}, "that_level_with_the_lower_of_H⁻_and_a_hydroxyl_beside_two_trapped_electrons_eV": {"r²SCAN": 0.54, "HSE06": 0.41, "DD-PBE0": 0.03, "HISS": 0.21, "HSE06, relaxed": 0.36}, "methods_agree_on_that_one's_sign": true, "note_on_it": "In r²SCAN it rests on a shallow trap, whose electrons the band may take in a larger cell.", "diffusivity": {"100 °C": {"log10_of_D_in_cm²/s": {"r²SCAN": -15.9, "HSE06": -16.9, "DD-PBE0": -17.4, "HISS": -18.5, "HSE06, relaxed": -16.8}, "range_in_decades": 2.6, "log10_of_D_at_the_edge": {"r²SCAN": -15.9, "HSE06": -16.9, "DD-PBE0": -17.5, "HISS": -18.5, "HSE06, relaxed": -16.8}, "proton's_over_deuteron's_in_r²SCAN": 2.1}, "200 °C": {"log10_of_D_in_cm²/s": {"r²SCAN": -12.8, "HSE06": -13.5, "DD-PBE0": -13.8, "HISS": -14.7, "HSE06, relaxed": -13.4}, "range_in_decades": 1.8, "log10_of_D_at_the_edge": {"r²SCAN": -12.8, "HSE06": -13.5, "DD-PBE0": -14.0, "HISS": -14.7, "HSE06, relaxed": -13.4}, "proton's_over_deuteron's_in_r²SCAN": 1.8}, "300 °C": {"log10_of_D_in_cm²/s": {"r²SCAN": -10.9, "HSE06": -11.3, "DD-PBE0": -11.5, "HISS": -12.2, "HSE06, relaxed": -11.2}, "range_in_decades": 1.3, "log10_of_D_at_the_edge": {"r²SCAN": -10.9, "HSE06": -11.3, "HISS": -12.2, "HSE06, relaxed": -11.2}, "proton's_over_deuteron's_in_r²SCAN": 1.6}, "400 °C": {"log10_of_D_in_cm²/s": {"r²SCAN": -9.5, "HSE06": -9.8, "DD-PBE0": -10.0, "HISS": -10.6, "HSE06, relaxed": -9.8}, "range_in_decades": 1.0, "log10_of_D_at_the_edge": {"r²SCAN": -9.5, "HSE06": -9.8, "DD-PBE0": -10.2, "HISS": -10.6, "HSE06, relaxed": -9.8}, "proton's_over_deuteron's_in_r²SCAN": 1.5}}, "Arrhenius_fit_of_D": {"activation_energy_eV": {"r²SCAN": 1.06, "HSE06": 1.19, "DD-PBE0": 1.23, "HISS": 1.32, "HSE06, relaxed": 1.17}, "log10_of_D0_in_cm²/s": {"r²SCAN": -1.6, "HSE06": -0.9, "DD-PBE0": -0.7, "HISS": -0.6, "HSE06, relaxed": -1.0}}, "notes": ["The defect was undone at 70 minima of charge +1, and gains of up to 0.05 eV were added back at 22 of all 360.", "At 1 of these sites and saddles the modes failed, or didn't suit a minimum or a saddle, so the others' stand in.", "At 1 of the converged sites and tops the run in relaxed HSE06 failed or moved away, so the HSE06 single point stands in, plus the others' mean change on relaxing."], "run_times": ["rough r²SCAN relaxations of a search, in our DFT code, 69 runs (162 atoms): 37 to 236 s each on 4 vCPUs (AMD EPYC, Intel Xeon).", "rough r²SCAN searches for saddles, from guesses or nudged elastic bands, with their descents, in our DFT code, 120 runs (163 atoms): 643 to 6,538 s each on 4 vCPUs (AMD EPYC, Intel Xeon).", "rough r²SCAN nudged elastic bands with twice the images, and their saddles and descents, in our DFT code (163 atoms): 595 s on 8 vCPUs (AMD EPYC).", "rough r²SCAN searches for saddles, from guesses or nudged elastic bands, with their descents, in our DFT code, 13 runs (163 atoms): 124 to 450 s each on 8 vCPUs (AMD EPYC, Intel Xeon).", "rough r²SCAN relaxations of a search, in our DFT code, 7 runs (162 atoms): 34 to 90 s each on 8 vCPUs (AMD EPYC, Intel Xeon).", "r²SCAN relaxation and single point, in our DFT code, 7 runs (163 atoms): 13 to 26 s each on one H200.", "single points in HSE06, DD-PBE0, HISS, with the search for lower states, in our DFT code, 17 runs (163 atoms): 36 to 65 s each on one H200.", "HSE06 relaxation and single point, in our DFT code, 7 runs (163 atoms): 20 to 32 s each on one H200.", "the whole cell's rough r²SCAN force constants, by finite differences, in our DFT code, 17 runs (163 atoms): 114 to 157 s each on one H200.", "r²SCAN saddle search and single point, in our DFT code, 10 runs (163 atoms): 13 to 23 s each on one H200.", "HSE06 saddle search and single point, in our DFT code, 9 runs (163 atoms): 26 to 46 s each on one H200.", "the molecule H₂ in each method, in our DFT code (2 atoms): 43 s on one H200.", "r²SCAN saddle search and single point, in our DFT code, 4 runs (163 atoms): 217 to 335 s each on 8 vCPUs (AMD EPYC, Intel Xeon).", "single points in HSE06, DD-PBE0, HISS, with the search for lower states, in our DFT code, 7 runs (162 to 163 atoms): 38 to 58 s each on one H100.", "HSE06 saddle search and single point, in our DFT code, 4 runs (163 atoms): 31 to 39 s each on one H100.", "the whole cell's rough r²SCAN force constants, by finite differences, in our DFT code, 5 runs (163 atoms): 134 to 189 s each on one H100.", "r²SCAN relaxation and single point, in our DFT code, 3 runs (162 to 163 atoms): 15 to 22 s each on one H100.", "HSE06 relaxation and single point, in our DFT code (163 atoms): 28 s on one H100."]}